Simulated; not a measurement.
{"formula": "MgPd4Zn5", "space_group": "P4/mmm", "property": "electric field gradients and quadrupole couplings", "method": {"name": "r²SCAN", "program": "dft", "known_error": "In our tests on 74 crystals, 83 quadrupole couplings of various elements lay typically 10% from the measured ones, and within 25% four times in five, though small ones can be far off."}, "caution": "Some of these results are doubtful; see the notes after them.", "structure": {"cell": {"a": 3.1, "c": 15.077}, "sites": [["Mg", "1a", 0, 0, 0], ["Pd", "2g", 0, 0, 0.2074], ["Pd", "2g", 0, 0, 0.4031], ["Zn", "1d", 0.5, 0.5, 0.5], ["Zn", "2h", 0.5, 0.5, 0.1144], ["Zn", "2h", 0.5, 0.5, 0.3054]], "relaxed_in": "r²SCAN", "starting_structure": "a calculated one from the Alexandria database"}, "values": {"sites": null}, "ground_state": {"method": "r²SCAN", "program": "dft", "energy_above_hull_meV_per_atom": 55, "magnetic_order": "none"}, "notes_on_the_results": {"notes": ["The gradients are for atoms at rest. Vzz is the tensor's principal value of largest size, in 10²¹ V/m², and η its asymmetry. C_Q is the size of eQVzz/h, for ⁶⁷Zn, which has spin 5/2 and Q = +122 mb (Stone, IAEA, INDC(NDS)-0833, 2021). A site's number counts its element's sites in the structure's order. None is given as a value, since a gradient at Zn didn't settle.", "At Zn1, Vzz = +0.46 along c (towards a neighbouring Zn) and η = 0, so ⁶⁷Zn has C_Q = 1.36 MHz and its highest NQR line at 0.409 MHz. A coarser mesh of k-points changes it by 23%.", "The gradient at Zn2 didn't settle, since its Vzz of about +0.06 changes by 0.04 on a coarser mesh of k-points.", "At Zn3, Vzz = +0.39 along c (towards a neighbouring Zn) and η = 0, so ⁶⁷Zn has C_Q = 1.16 MHz and its highest NQR line at 0.349 MHz. A coarser mesh of k-points changes it by 11%.", "Vzz at other sites: Mg +0.07, Pd1 −0.24, Pd2 −2.13. Vzz at Pd1 is unsure, since it changes much with the k-points.", "At another element's site that isn't called unsure, a coarser mesh of k-points may change the gradient by up to a quarter, or by 0.04 × 10²¹ V/m² where it is small."]}, "run_times": {"this_property": ["r²SCAN single point with electric field gradients (10 atoms, 2,704 k-points): 20 s on 16 vCPUs (AMD EPYC).", "r²SCAN single point with electric field gradients (10 atoms, 1,350 k-points): 48 s on 4 vCPUs (AMD EPYC).", "Together these used 8.5 vCPU-minutes."]}}